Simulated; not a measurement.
{"material": "amorphous Hf₅₉Y₃₁Ta₁₀ oxide", "nominal_atomic_percent": {"Hf": 20.38, "O": 65.46, "Ta": 3.45, "Y": 10.71}, "how_its_cells_were_made": "The learned potential PET-MAD-S 1.6 cooled 6 melts of about 99 atoms (starting temperature 4400 to 4500 K) at 96 to 290 K/ps, with its pressure corrected to DFT's, to 45% of their starting temperature, and then to 300 K in a few ps. VASP, in r²SCAN+rVV10 without spin, then relaxed each glass's atoms and volume at 0 K. Springs kept the hot anions from pairing. So fast a quench leaves more disorder than a real glass has, and the composition may really crystallise or unmix.", "cell": "Number 6 of 6. One cell's values scatter about the glass's.", "atoms_in_the_cell": {"Hf": 20, "O": 64, "Ta": 3, "Y": 11}, "structure": {"method": "A learned potential's quench, last relaxed in r²SCAN+rVV10 by our DFT code.", "cubic_cell_side_angstrom": 10.828, "positions_angstrom": {"Hf": [[7.21, 10.17, 2.3], [3.91, 2.54, 5.09], [6.56, 3.57, 10.42], [9.2, 2.11, 0.89], [5.74, 7.16, 0.27], [10.3, 9.76, 0.86], [3.96, 9.64, 5.95], [0.89, 8.43, 3.61], [3.58, 5.05, 2.53], [1.37, 1.89, 9.83], [9.1, 2.51, 4.61], [2.15, 7.5, 0.68], [4.07, 9.71, 2.33], [7.0, 4.1, 6.44], [1.05, 0.01, 6.52], [1.15, 3.27, 6.83], [0.57, 4.62, 3.11], [9.06, 6.8, 2.15], [3.4, 9.68, 9.36], [4.93, 7.25, 7.84]], "O": [[1.69, 5.58, 1.65], [0.9, 8.86, 10.19], [3.34, 8.56, 7.63], [2.63, 8.21, 2.72], [1.95, 1.7, 5.46], [5.18, 10.49, 8.93], [2.33, 5.72, 4.09], [5.2, 3.13, 6.56], [4.02, 7.33, 5.64], [8.15, 0.81, 3.81], [8.0, 6.46, 3.82], [1.0, 6.62, 6.38], [3.21, 9.28, 0.55], [2.73, 0.06, 7.62], [8.62, 8.7, 1.64], [10.67, 6.55, 3.69], [0.21, 7.87, 1.58], [9.2, 9.58, 9.71], [4.27, 7.81, 9.72], [1.94, 6.24, 9.94], [10.75, 3.8, 5.06], [10.35, 2.97, 10.34], [8.73, 5.13, 6.8], [4.81, 9.3, 4.14], [1.99, 9.66, 5.07], [4.73, 3.35, 3.53], [2.97, 0.79, 10.17], [7.36, 6.13, 1.08], [5.11, 6.02, 3.4], [6.3, 6.06, 6.71], [4.96, 4.05, 1.14], [2.75, 4.08, 5.9], [7.5, 9.22, 4.12], [10.36, 0.77, 5.14], [10.1, 8.82, 5.0], [2.16, 3.3, 2.92], [7.58, 3.79, 4.49], [4.98, 2.61, 9.89], [7.94, 1.95, 10.02], [8.32, 2.42, 6.45], [8.95, 7.84, 7.54], [6.69, 7.81, 9.28], [8.27, 10.53, 6.73], [2.58, 2.91, 8.3], [3.59, 5.72, 7.7], [5.74, 5.45, 9.75], [5.55, 0.4, 1.81], [3.97, 6.41, 0.97], [9.96, 5.03, 1.64], [4.52, 0.75, 5.83], [0.34, 1.53, 7.85], [3.05, 0.6, 2.63], [10.2, 2.62, 2.75], [9.83, 6.67, 9.76], [0.39, 9.31, 7.53], [5.86, 8.68, 1.62], [0.22, 10.12, 2.76], [2.19, 3.35, 0.04], [5.83, 8.82, 6.73], [7.38, 3.96, 8.56], [0.11, 4.2, 8.2], [7.61, 3.25, 1.35], [0.26, 0.78, 0.44], [8.65, 0.24, 1.22]], "Ta": [[10.31, 8.36, 8.86], [2.69, 6.05, 5.97], [8.84, 10.24, 5.05]], "Y": [[3.56, 4.75, 9.72], [7.17, 9.7, 8.39], [4.01, 1.99, 1.17], [0.3, 5.01, 10.51], [4.36, 1.58, 8.08], [1.14, 1.26, 3.34], [6.65, 4.61, 2.76], [6.09, 7.5, 4.69], [7.96, 6.14, 8.61], [9.69, 6.61, 5.69], [9.2, 2.66, 8.4]]}}, "density": {"method": "The volume that VASP's r²SCAN+rVV10 gave after the learned potential's quench.", "known_error": "It was 4% from the measured density (root mean square) in 45 oxide glasses and dense films.", "g_per_cm3": 8.0}, "thermal_conductivity": {"method": "Calculated by the harmonic theory of Allen and Feldman, in r²SCAN+rVV10 without spin, by our plane-wave PAW DFT code. That relaxed the cell's atoms again at its volume, to 0.003 eV/Å, and found its force constants by perturbation theory, at 500 eV and Γ. They were interpolated to 4×4×4 wavevectors, with the long-ranged forces of the Born charges. A mode's diffusivity sums its couplings to the others by the heat flux, and we gave that sum's delta function a Gaussian's standard deviation of 1.1 meV, which is four spacings of the lower half of the modes. The modes have Bose–Einstein statistics, and the structure is frozen at every temperature. Anharmonicity, the long free paths of sound waves, any electrons' heat and a film's interfaces are left out.", "known_error": "It usually reads low, and it failed its check on films. For about 55 bulk oxide glasses at room temperature, it gave a median 0.8 of the measured value, and 0.65 to 1.1 for eight in ten. About a quarter of those were measured as diffusivities, which we multiplied by our own heat capacities. For 19 oxide and nitride films the median was 0.8 too, but that range was 0.5 to 1.6, and it predicted the changes between one laboratory's films no better than assuming none. In–Zn and In–Ga–Zn oxides read 0.45 to 0.75, and no oxide of Hf or Zr could be checked. Other temperatures are nearly unchecked, and the cold values can be much lower still, as Si₃N₄'s was at 100 K.", "cautions": ["Some of these results are doubtful; see the notes after them."], "at_300_k_w_per_m_k": 0.848, "along_x_y_and_z_at_300_k_w_per_m_k": [0.874, 0.837, 0.831], "by_temperature_w_per_m_k": {"100 K": 0.431, "150 K": 0.588, "200 K": 0.705, "250 K": 0.788, "300 K": 0.848, "400 K": 0.921, "500 K": 0.962, "600 K": 0.987}, "notes_on_the_results": {"cautions": ["In this cell, some interpolated modes away from Γ are imaginary, and are left out."]}}, "dielectric_response": {"method": "Perturbation theory in r²SCAN+rVV10 by our DFT code, on a shifted 2×2×2 mesh, with the ions' part from the harmonic modes at Γ. One soft mode can dominate that part in a cell.", "known_error": "These weren't themselves checked against measurements. In 356 oxide cells both constants were a median 2% above those of a method in VASP, whose static constant erred by about 25% against measured oxides. That one was 1.6 to 1.8 times too high for five of nine films with much La or Zr, and only 0.4 to 0.6 of the four highest measured constants, those of Nb₂O₅, SrTa₂O₆, LaLuO₃ and a bismuth borate.", "electronic_dielectric_constant": 4.23, "static_dielectric_constant": 19.3, "mean_born_charges_e": {"Hf": 4.95, "O": -2.46, "Ta": 5.27, "Y": 3.91}}, "notes_on_the_results": {"remarks": ["1 of the 6 melts showed Bragg peaks at first, and ended amorphous only when cooled again, faster."]}, "run_times": ["r²SCAN+rVV10 relaxation, perturbation theory with a field and Allen–Feldman sums in our DFT code (98 atoms): 682 s on 16 vCPUs (AMD EPYC)."]}